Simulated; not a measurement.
{"formula": "Cs3Sr2NpO6", "space_group": "C2/m", "property": "band gap", "method": {"name": "HSE06, without phonons or spin–orbit coupling", "program": "dft", "known_error": "We have no test on such magnets, and in our tests on four magnetic dioxides of actinides HSE06 missed the measured gap by 0.3 eV on average."}, "notes": ["The least direct gap is taken within one spin.", "Spin–orbit coupling, which is left out, splits a partly filled f shell, and may change this gap markedly.", "Coordinates of k are in the reciprocal axes of the conventional cell.", "The remaining notes are on the crystal's structure and ground state.", "A partly filled 5f shell has several states in r²SCAN, and a calculation can end in one that is up to 0.1 eV per atom above the lowest, with another gap and another ranking of the magnetic orders.", "The ground state's moments on neptunium are the spins alone, without the orbital moments that spin–orbit coupling brings. The real moments on neptunium, and their order, may be quite different, or they may vanish.", "r²SCAN puts the filled 5f levels of neptunium too high and the empty ones too low, so the real gap may be much wider than r²SCAN's, as it was by 1.5 to 2 eV in our tests of three dioxides.", "r²SCAN can choose the wrong magnetic order, or give one to a crystal that really has none."], "caution": "The crystal's structure or ground state is in some doubt; see the notes after the results.", "values": {"band_gap_eV": 2.98, "gap_type": "indirect", "valence_top_at": "zone-boundary point k = (0, 1, 0)", "conduction_bottom_at": "zone-boundary point k = (0.5, 0.5, −0.5)", "least_direct_gap_eV": 3.04, "least_direct_gap_at": "zone-boundary point k = (0, 1, 0)", "band_gap_with_spin_orbit_eV": null}, "structure": {"cell": {"a": 6.418, "b": 11.036, "c": 7.152, "beta": 107.36}, "sites": [["Cs", "2a", 0, 0, 0], ["Cs", "4g", 0, 0.3318, 0], ["Sr", "4h", 0, 0.1643, 0.5], ["Np", "2d", 0, 0.5, 0.5], ["O", "4i", 0.264, 0, 0.6793], ["O", "8j", 0.1979, 0.3576, 0.6676]], "relaxed_in": "r²SCAN", "starting_structure": "a calculated one from the Alexandria database"}, "ground_state": {"method": "r²SCAN", "program": "dft", "energy_above_hull_meV_per_atom": 3, "band_gap_eV": 1.05, "band_gap_with_spin_orbit_eV": 1.0, "magnetic_order": "ferromagnetic", "kind_of_order_is_decided_in_this_method": false}, "notes_on_the_results": {"notes": ["Both edges belong to the majority spin.", "HSE06 with spin–orbit coupling isn't set up here for magnets. The change that the coupling makes in r²SCAN would leave a gap of 2.92 eV, but what it does to this partly filled shell there needn't hold in HSE06.", "The remaining notes are on the crystal's structure and ground state.", "The magnetic order is undecided, since the lowest states are too close to rank with confidence.", "The gap depends on the order: in r²SCAN and on the same k-points, another state, with opposed spins and no net moment, has a gap that is 0.08 eV wider."]}, "run_times": {"this_property": ["HSE06 single point with band energies (12 atoms, 30 k-points, bands at 5 k-points, spin-polarised): 2.8 min on 16 vCPUs (AMD EPYC).", "PBEsol+U single point, 2 runs (12 atoms, 18 k-points, spin-polarised): 12 to 27 s each on 4 vCPUs (Intel Xeon).", "PBEsol+U search for the lowest filling of the orbitals (12 atoms, 18 k-points, spin-polarised, light settings): 2.6 min on 4 vCPUs (Intel Xeon).", "HSE06 single point with band energies, with its SCF unconverged, 2 runs (12 atoms, 30 k-points, bands at 5 k-points, spin-polarised): 1.8 to 3.7 min each on 16 vCPUs (Intel Xeon).", "Together these used 2.4 vCPU-hours."]}}